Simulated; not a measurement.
{"material": "amorphous Ta₀.₈Sn₀.₂O₂.₄ on monolayer WSe₂", "family": "amorphous insulators on monolayer channels", "design": {"channel": "WSe2", "host": "Ta", "guest": "Sn", "share": 0.2, "nitrogen": 0}, "what": "one periodic stack of amorphous Ta₀.₈Sn₀.₂O₂.₄ and monolayer WSe₂, with two interfaces", "formula": "Sn7Ta28W12H8O88Se24", "method": "A stack is periodic, with one perfect trigonal prismatic sheet of 12 formula units between the two faces of a film of the insulator. The film was melted and quenched alone by the learned potential PET-MAD, with every mass set to 25 u, and four hydrogens on each face, which extra anions balance (two H₂O in an oxide). Restraints kept it within 21 Å, the anions apart, and each hydrogen on an anion near its face. That potential, with D3's dispersion, laid the sheet on the film and set the stack's height. Then r²SCAN+rVV10 relaxed its atoms for up to about eight steps at Γ, and r²SCAN at one other k-point lined up the sheet and the film's middle by the potentials at their atoms. The insulator's edges are medians over 6 cells of the glass alone, which PET-MAD quenched and r²SCAN relaxed. They are from PBE0 with 1/ε∞ of exact exchange, in one snapshot of PET-MAD's zero-point and 300 K vibrations. The sheet is cut from the 2H crystal, as r²SCAN+rVV10 relaxes that. Its edges are the free sheet's in HSE06, each moved as spin–orbit coupling moves r²SCAN's. The code is our DFT code, but for the crystal, the spin–orbit shifts and the glass's ε∞, which are VASP's.", "check_against_measurements": {"summary": "This method failed its check, against 20 barriers for holes by photoemission on MoS₂ and WS₂ of one or more layers. A change of insulator was 1.31 eV off (root mean square), where 0.5 was allowed and predicting no change gives 1.28. The values were 1.0 eV off, and the worst, one each of TiO₂ and ZnO, 2.5 eV. Three changes of channel on silica were 0.95 eV off, against 0.57. Six conduction edges by internal photoemission were from 0.4 eV too low to 1.4 eV too high. These figures are from before hydrogen was tethered to the anions in the melt. The channel's gap, which the barrier for electrons subtracts, is unchecked, as are the density, the permittivity and the bonds.", "properties": {}}, "caveats": ["The barriers rest on the dipoles of the film's faces, which the potential and the assumed amount of hydrogen set, and the standard errors leave that out. The potential feels no long-range field, and nothing keeps a film unpolarised. So a stack's barriers are for the film's middle, between faces whose own can differ by 2 eV. An insulator that is grown on a sheet may meet it quite differently, and its screening of the sheet's gap isn't included.", "A stack has a gap if r²SCAN gives it over 0.3 eV at its one k-point. The others are averaged in, and the mean is unsound if they are the majority.", "By our own rule, a cell is partly crystallised if its cations' strongest Bragg peak is over half a perfect crystal's. Glassy ones have 0.15 to 0.4 of it, and some lie between.", "The hybrid's gaps of these glasses can miss those of real films by about 2 eV either way. Silica's is 9.9 eV against a measured 8.9 (Afanas'ev and Stesmans, 2000).", "The quick quench leaves defects in some films, such as molecules of water, or silicon with under four anions."], "this_stack": {"electron_barrier_ev": 0.667, "hole_barrier_ev": 3.095, "r2scan_gap_at_one_k_point_ev": 1.855}, "mean_of_all_stacks": {"electron_barrier_ev": 0.454, "hole_barrier_ev": 3.307, "percent_with_a_gap": 93.75}, "partly_crystallised": false, "strongest_bragg_peak_of_the_cations": 0.208, "closest_pair_across_without_hydrogen": {"atoms": "Se–O", "angstrom": 3.13}, "hydrogens_on_no_anion": 0, "oxygens_with_two_or_more_hydrogens": 1, "quench_ps": 13.8, "structure_from_learned_potential": {"lattice_angstrom": [[11.424, 0.0, 0.0], [-5.712, 9.894, 0.0], [0.0, 0.0, 27.417]], "sites_fractional": [["W", 0.1773, 0.6745, 0.0601], ["Se", 0.8437, 0.3413, 0.999], ["Se", 0.8438, 0.34, 0.1203], ["W", 0.3438, 0.0079, 0.06], ["Se", 0.0106, 0.6738, 0.9995], ["Se", 0.0105, 0.6748, 0.1206], ["W", 0.1782, 0.1742, 0.059], ["Se", 0.8437, 0.8403, 0.9986], ["Se", 0.8439, 0.8421, 0.1202], ["W", 0.3449, 0.5077, 0.0599], ["Se", 0.0106, 0.174, 0.9985], ["Se", 0.0116, 0.1745, 0.1187], ["W", 0.5107, 0.8409, 0.0597], ["Se", 0.178, 0.5076, 0.9998], ["Se", 0.177, 0.507, 0.1204], ["W", 0.5108, 0.3411, 0.0598], ["Se", 0.1771, 0.0064, 0.9988], ["Se", 0.1763, 0.0077, 0.12], ["W", 0.6774, 0.6746, 0.0597], ["Se", 0.3451, 0.3415, 0.9989], ["Se", 0.3434, 0.3401, 0.1203], ["W", 0.8434, 0.0069, 0.0591], ["Se", 0.5109, 0.6745, 0.999], ["Se", 0.511, 0.6746, 0.1206], ["W", 0.677, 0.1741, 0.0596], ["Se", 0.3443, 0.8416, 0.9998], ["Se", 0.3442, 0.8413, 0.1206], ["W", 0.8438, 0.5077, 0.06], ["Se", 0.5102, 0.174, 0.9992], ["Se", 0.5108, 0.1745, 0.1204], ["W", 0.0096, 0.8404, 0.0595], ["Se", 0.6777, 0.5076, 0.9992], ["Se", 0.677, 0.5078, 0.1206], ["W", 0.0105, 0.341, 0.0593], ["Se", 0.6768, 0.0073, 0.9987], ["Se", 0.6776, 0.0077, 0.1198], ["Ta", 0.6412, 0.7885, 0.3139], ["Ta", 0.061, 0.6136, 0.7493], ["O", 0.4442, 0.2544, 0.3166], ["O", 0.8596, 0.684, 0.4319], ["O", 0.1432, 0.1696, 0.5009], ["O", 0.2709, 0.3359, 0.2945], ["O", 0.1083, 0.1122, 0.7799], ["O", 0.7535, 0.8996, 0.6124], ["Ta", 0.7783, 0.6855, 0.7586], ["Ta", 0.279, 0.5671, 0.5101], ["O", 0.3674, 0.1334, 0.4078], ["Ta", 0.3727, 0.9252, 0.7747], ["O", 0.8858, 0.2619, 0.4538], ["O", 0.3633, 0.7303, 0.6351], ["O", 0.8534, 0.1467, 0.3127], ["Ta", 0.5376, 0.1697, 0.7087], ["O", 0.4688, 0.6242, 0.7024], ["Ta", 0.3888, 0.9013, 0.4634], ["O", 0.16, 0.6058, 0.4633], ["O", 0.2202, 0.6649, 0.7097], ["O", 0.8842, 0.4833, 0.4949], ["Sn", 0.7603, 0.0744, 0.5831], ["Ta", 0.156, 0.1835, 0.7159], ["Ta", 0.9296, 0.0151, 0.8101], ["O", 0.1887, 0.8193, 0.6333], ["O", 0.5787, 0.9104, 0.3189], ["O", 0.8223, 0.3764, 0.6349], ["Ta", 0.5075, 0.4762, 0.7006], ["O", 0.616, 0.5073, 0.478], ["O", 0.5241, 0.3231, 0.7213], ["Ta", 0.2219, 0.9636, 0.3892], ["O", 0.4391, 0.8075, 0.7698], ["O", 0.6115, 0.1331, 0.2397], ["O", 0.9602, 0.4243, 0.7426], ["O", 0.0733, 0.4512, 0.6508], ["O", 0.4036, 0.3815, 0.3966], ["O", 0.9252, 0.0565, 0.5559], ["Ta", 0.5252, 0.2822, 0.3774], ["O", 0.5679, 0.6539, 0.3618], ["O", 0.2936, 0.8492, 0.3989], ["Sn", 0.6643, 0.106, 0.3045], ["O", 0.9396, 0.8683, 0.5022], ["O", 0.044, 0.8001, 0.8751], ["O", 0.1081, 0.5935, 0.8156], ["O", 0.4179, 0.9602, 0.7046], ["O", 0.9059, 0.4803, 0.4013], ["O", 0.8306, 0.8215, 0.8082], ["O", 0.5548, 0.992, 0.4311], ["O", 0.8118, 0.8017, 0.7085], ["Ta", 0.8631, 0.4137, 0.5606], ["Ta", 0.9379, 0.0448, 0.3218], ["Sn", 0.6741, 0.1582, 0.4725], ["Ta", 0.1677, 0.7549, 0.8528], ["O", 0.6407, 0.2951, 0.4407], ["O", 0.1906, 0.6736, 0.9096], ["O", 0.5067, 0.1913, 0.6401], ["O", 0.0448, 0.9169, 0.4029], ["O", 0.5363, 0.6709, 0.2631], ["O", 0.9093, 0.6359, 0.7701], ["Ta", 0.9192, 0.3195, 0.6839], ["O", 0.8163, 0.8984, 0.3665], ["O", 0.8661, 0.1135, 0.8472], ["O", 0.9952, 0.6259, 0.6808], ["Ta", 0.9759, 0.1782, 0.4998], ["O", 0.8713, 0.7436, 0.6205], ["O", 0.4888, 0.3123, 0.5516], ["Ta", 0.7779, 0.5013, 0.442], ["Ta", 0.5021, 0.153, 0.5735], ["Ta", 0.852, 0.8449, 0.5689], ["O", 0.6791, 0.7578, 0.4457], ["O", 0.3164, 0.3533, 0.7096], ["O", 0.233, 0.0039, 0.3226], ["Ta", 0.168, 0.6447, 0.633], ["Sn", 0.1768, 0.9813, 0.6374], ["Ta", 0.5541, 0.4966, 0.5604], ["O", 0.2669, 0.1013, 0.6924], ["O", 0.7173, 0.224, 0.7112], ["O", 0.4055, 0.5164, 0.5397], ["O", 0.3897, 0.7671, 0.5007], ["O", 0.6945, 0.6915, 0.5488], ["Sn", 0.8209, 0.9699, 0.6835], ["O", 0.8458, 0.1424, 0.6495], ["O", 0.1296, 0.4293, 0.383], ["O", 0.3021, 0.0573, 0.5742], ["O", 0.1771, 0.8205, 0.7767], ["O", 0.0414, 0.2548, 0.7089], ["O", 0.7214, 0.5485, 0.6918], ["O", 0.0299, 0.0356, 0.6709], ["O", 0.5768, 0.0415, 0.593], ["O", 0.0547, 0.9352, 0.5804], ["Sn", 0.1568, 0.0108, 0.5185], ["O", 0.3267, 0.1604, 0.2227], ["O", 0.8605, 0.0672, 0.2084], ["O", 0.6494, 0.4748, 0.3861], ["O", 0.2251, 0.9295, 0.4711], ["O", 0.6855, 0.2619, 0.5398], ["O", 0.4722, 0.0572, 0.5061], ["O", 0.9945, 0.5869, 0.5891], ["Ta", 0.4462, 0.7745, 0.6975], ["O", 0.0785, 0.1563, 0.3654], ["O", 0.0665, 0.0728, 0.2734], ["O", 0.8497, 0.0325, 0.7537], ["O", 0.0096, 0.0017, 0.8738], ["O", 0.2085, 0.5845, 0.5677], ["Ta", 0.2679, 0.1645, 0.281], ["O", 0.12, 0.3806, 0.4885], ["O", 0.9222, 0.2849, 0.5569], ["Ta", 0.867, 0.8625, 0.435], ["O", 0.5224, 0.4896, 0.6293], ["O", 0.6313, 0.2078, 0.3532], ["O", 0.7374, 0.4941, 0.5794], ["O", 0.3916, 0.5708, 0.4484], ["O", 0.6228, 0.9037, 0.6898], ["O", 0.5953, 0.5616, 0.765], ["O", 0.3446, 0.898, 0.8475], ["O", 0.7497, 0.0624, 0.5097], ["O", 0.4826, 0.1133, 0.7782], ["Ta", 0.0317, 0.446, 0.4345], ["Ta", 0.8391, 0.5729, 0.6404], ["O", 0.9164, 0.0459, 0.4501], ["Ta", 0.5425, 0.5734, 0.4269], ["O", 0.8023, 0.8836, 0.2784], ["Sn", 0.2347, 0.3447, 0.3643], ["H", 0.9537, 0.0995, 0.2168], ["H", 0.4652, 0.5777, 0.2656], ["H", 0.5363, 0.1502, 0.2412], ["H", 0.8164, 0.9777, 0.2228], ["H", 0.8182, 0.1502, 0.8299], ["H", 0.2387, 0.6249, 0.9117], ["H", 0.0285, 0.8804, 0.8773], ["H", 0.0206, 0.0514, 0.9034]]}, "structure_after_r2scan": {"lattice_angstrom": [[11.424, 0.0, 0.0], [-5.712, 9.894, 0.0], [0.0, 0.0, 27.417]], "sites_fractional": [["W", 0.1892, 0.6774, 0.067], ["Se", 0.8552, 0.3436, 0.0058], ["Se", 0.8557, 0.3426, 0.128], ["W", 0.3557, 0.0098, 0.0671], ["Se", 0.0218, 0.6764, 0.0063], ["Se", 0.0224, 0.677, 0.128], ["W", 0.1907, 0.1766, 0.0665], ["Se", 0.8553, 0.8425, 0.0057], ["Se", 0.8555, 0.8436, 0.128], ["W", 0.3564, 0.5095, 0.0669], ["Se", 0.0228, 0.1764, 0.0058], ["Se", 0.0241, 0.1773, 0.1264], ["W", 0.5219, 0.8428, 0.0668], ["Se", 0.1899, 0.5102, 0.0065], ["Se", 0.1892, 0.5099, 0.1276], ["W", 0.5223, 0.3431, 0.0671], ["Se", 0.1891, 0.009, 0.0057], ["Se", 0.1882, 0.0091, 0.1276], ["W", 0.6891, 0.6766, 0.067], ["Se", 0.3569, 0.3435, 0.0057], ["Se", 0.3559, 0.3432, 0.128], ["W", 0.8551, 0.0091, 0.0664], ["Se", 0.5226, 0.6764, 0.0059], ["Se", 0.5222, 0.6762, 0.1278], ["W", 0.6891, 0.1766, 0.0668], ["Se", 0.3559, 0.8437, 0.0061], ["Se", 0.356, 0.8435, 0.1281], ["W", 0.8558, 0.5097, 0.0672], ["Se", 0.5221, 0.1765, 0.0061], ["Se", 0.5227, 0.1764, 0.1278], ["W", 0.0218, 0.8431, 0.0668], ["Se", 0.6893, 0.5098, 0.0063], ["Se", 0.689, 0.5099, 0.128], ["W", 0.0219, 0.3437, 0.0665], ["Se", 0.6884, 0.0096, 0.0057], ["Se", 0.6883, 0.0094, 0.1274], ["Ta", 0.6328, 0.779, 0.3107], ["Ta", 0.0603, 0.618, 0.7482], ["O", 0.4416, 0.2507, 0.317], ["O", 0.8515, 0.6852, 0.4294], ["O", 0.1385, 0.1672, 0.4971], ["O", 0.2722, 0.3325, 0.291], ["O", 0.1046, 0.1127, 0.777], ["O", 0.7511, 0.9018, 0.609], ["Ta", 0.7744, 0.6867, 0.7561], ["Ta", 0.2747, 0.5646, 0.5083], ["O", 0.36, 0.1305, 0.4086], ["Ta", 0.3729, 0.9228, 0.7742], ["O", 0.8813, 0.2635, 0.4526], ["O", 0.3602, 0.7311, 0.6321], ["O", 0.8495, 0.149, 0.32], ["Ta", 0.5351, 0.1676, 0.7067], ["O", 0.4657, 0.6235, 0.6986], ["Ta", 0.3843, 0.8977, 0.4621], ["O", 0.1566, 0.6026, 0.4606], ["O", 0.2172, 0.6649, 0.7068], ["O", 0.8781, 0.4861, 0.4943], ["Sn", 0.7597, 0.0773, 0.5809], ["Ta", 0.1534, 0.1837, 0.7138], ["Ta", 0.9255, 0.0162, 0.808], ["O", 0.1884, 0.823, 0.6305], ["O", 0.5804, 0.9079, 0.3184], ["O", 0.8196, 0.3787, 0.6331], ["Ta", 0.5049, 0.4751, 0.6986], ["O", 0.6115, 0.5088, 0.4769], ["O", 0.5215, 0.3211, 0.7189], ["Ta", 0.2197, 0.9611, 0.3875], ["O", 0.4382, 0.8042, 0.7666], ["O", 0.6181, 0.1298, 0.2419], ["O", 0.9614, 0.4277, 0.7402], ["O", 0.0691, 0.4531, 0.6481], ["O", 0.3949, 0.3774, 0.3948], ["O", 0.9241, 0.0579, 0.5533], ["Ta", 0.5178, 0.28, 0.378], ["O", 0.5642, 0.6481, 0.3597], ["O", 0.2922, 0.8471, 0.3976], ["Sn", 0.663, 0.1047, 0.3079], ["O", 0.9333, 0.8707, 0.4984], ["O", 0.0479, 0.8052, 0.8706], ["O", 0.1027, 0.5938, 0.814], ["O", 0.4153, 0.9589, 0.7028], ["O", 0.9038, 0.4814, 0.4], ["O", 0.8249, 0.8229, 0.8052], ["O", 0.5515, 0.9922, 0.4302], ["O", 0.8082, 0.8025, 0.7057], ["Ta", 0.8602, 0.4149, 0.5594], ["Ta", 0.9266, 0.0379, 0.3067], ["Sn", 0.67, 0.1587, 0.4711], ["Ta", 0.1691, 0.7519, 0.8538], ["O", 0.6362, 0.2975, 0.4416], ["O", 0.1827, 0.6727, 0.911], ["O", 0.5015, 0.1871, 0.6379], ["O", 0.0441, 0.9158, 0.4026], ["O", 0.5165, 0.6647, 0.262], ["O", 0.9072, 0.6392, 0.7666], ["Ta", 0.9177, 0.3211, 0.6822], ["O", 0.8198, 0.8977, 0.3597], ["O", 0.8598, 0.1116, 0.8446], ["O", 0.9945, 0.6298, 0.6783], ["Ta", 0.9715, 0.1773, 0.4971], ["O", 0.8649, 0.7446, 0.6184], ["O", 0.4872, 0.3114, 0.549], ["Ta", 0.7762, 0.504, 0.4402], ["Ta", 0.4972, 0.1509, 0.5712], ["Ta", 0.8469, 0.8443, 0.5654], ["O", 0.6748, 0.7605, 0.4417], ["O", 0.3147, 0.3531, 0.7088], ["O", 0.2351, 0.0013, 0.3214], ["Ta", 0.1648, 0.6466, 0.631], ["Sn", 0.1706, 0.9818, 0.6343], ["Ta", 0.5504, 0.4952, 0.5583], ["O", 0.2631, 0.1009, 0.6895], ["O", 0.7158, 0.2237, 0.7088], ["O", 0.4005, 0.5136, 0.5382], ["O", 0.3858, 0.764, 0.4998], ["O", 0.6887, 0.6904, 0.5467], ["Sn", 0.8193, 0.9714, 0.6808], ["O", 0.845, 0.144, 0.6468], ["O", 0.1258, 0.4196, 0.3806], ["O", 0.2958, 0.0609, 0.5717], ["O", 0.1784, 0.8212, 0.7739], ["O", 0.0395, 0.2559, 0.7058], ["O", 0.7191, 0.5506, 0.6899], ["O", 0.0279, 0.0368, 0.6673], ["O", 0.5754, 0.0413, 0.5907], ["O", 0.0489, 0.9274, 0.5768], ["Sn", 0.1485, 0.0071, 0.5152], ["O", 0.3415, 0.1591, 0.2227], ["O", 0.8694, 0.0828, 0.2323], ["O", 0.6433, 0.473, 0.3856], ["O", 0.2209, 0.924, 0.4709], ["O", 0.6831, 0.2614, 0.5388], ["O", 0.4679, 0.0554, 0.5048], ["O", 0.9914, 0.59, 0.587], ["Ta", 0.4441, 0.7747, 0.6945], ["O", 0.0719, 0.1415, 0.3543], ["O", 0.0721, 0.065, 0.2659], ["O", 0.8492, 0.0346, 0.7504], ["O", 0.0121, 0.005, 0.8699], ["O", 0.2034, 0.5828, 0.5656], ["Ta", 0.2684, 0.1595, 0.2782], ["O", 0.1161, 0.379, 0.4864], ["O", 0.9192, 0.2851, 0.5549], ["Ta", 0.8624, 0.868, 0.4283], ["O", 0.5189, 0.4865, 0.6271], ["O", 0.6248, 0.204, 0.3562], ["O", 0.7345, 0.4953, 0.5779], ["O", 0.3875, 0.5698, 0.4469], ["O", 0.6208, 0.904, 0.6865], ["O", 0.5911, 0.5609, 0.7625], ["O", 0.3475, 0.8924, 0.8454], ["O", 0.7472, 0.0628, 0.5076], ["O", 0.483, 0.1119, 0.7759], ["Ta", 0.0295, 0.4434, 0.4312], ["Ta", 0.8373, 0.5761, 0.6385], ["O", 0.9123, 0.0494, 0.4457], ["Ta", 0.5391, 0.5733, 0.4252], ["O", 0.7921, 0.8615, 0.2736], ["Sn", 0.2244, 0.3293, 0.36], ["H", 0.9464, 0.1223, 0.2101], ["H", 0.4503, 0.5696, 0.2611], ["H", 0.544, 0.1489, 0.2415], ["H", 0.8056, 0.9985, 0.2158], ["H", 0.8097, 0.1494, 0.8297], ["H", 0.2068, 0.6097, 0.9243], ["H", 0.0345, 0.8869, 0.8736], ["H", 0.0263, 0.0545, 0.8998]]}, "definitions": "The barrier for holes is the channel's valence edge less the insulator's, and that for electrons is the insulator's conduction edge less the channel's. By our own rule, the glass's valence edge passes over one filled level for every 20 anions, which in oxides usually puts it 0.2 to 0.7 eV under the highest, and with nitrogen can put it further. Its conduction edge passes over up to as many empty levels that are spread over fewer than ten atoms.", "run_times": ["r²SCAN and HSE06 on the channel in our DFT code, 2 runs (3 to 12 atoms): 24 to 45 s each on 16 vCPUs (AMD EPYC, Intel Xeon).", "melt, quench and vibrations of the glass with PET-MAD, 6 runs (102 atoms): 1,442 to 3,278 s each on 4 vCPUs (AMD EPYC, Intel Xeon).", "r²SCAN relaxation of the glass in our DFT code, 6 runs (102 atoms): 139 to 567 s each on 16 vCPUs (AMD EPYC).", "levels of the glass in our DFT code, once with HSE06 and twice with dielectric-dependent PBE0, 6 runs (102 atoms): 255 to 603 s each on 16 vCPUs (AMD EPYC).", "melt and quench of the film with PET-MAD, 16 runs (131 atoms): 1,231 to 3,398 s each on 4 vCPUs (AMD EPYC, Intel Xeon).", "relaxation of the sheet on the film with PET-MAD and D3, 16 runs (167 atoms): 422 to 732 s each on 4 vCPUs (AMD EPYC).", "r²SCAN+rVV10 relaxation of the stack in our DFT code, 16 runs (167 atoms): 86 to 180 s each on 16 vCPUs (AMD EPYC, Intel Xeon)."]}